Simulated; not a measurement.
{"formula": "SiAsS3", "space_group": "C2/m", "property": "large polarons", "method": {"name": "r²SCAN+rVV10, by Fröhlich's model and Feynman's solution of it, from the band masses, the Born charges and the vibrations at Γ, with the response to a field in r²SCAN", "program": "dft", "known_error": "In our tests on six simple semiconductors and halides, the electrons' coupling lay within 20% of the value that follows from measurements in five (listed by Devreese, arXiv:cond-mat/0004497) and was half of it in CuCl (whose measured phonon we took from memory), and holes, edges of d or f bands and compounds of Pb, Bi or Po weren't tested."}, "notes": ["Spin–orbit coupling is left out. Where an edge is made of the levels of As, other than s levels, it can change that carrier's mass severalfold, and the other values change with the mass.", "Masses are in electron masses, at the polar phonons' energy from each band edge, and α is the Fröhlich coupling. The model leaves out short-range forces, which can trap a carrier whatever its α.", "Here k is in the reciprocal vectors of the cell that is given.", "The remaining notes are on the crystal's structure and ground state.", "The gap in r²SCAN+rVV10 is typically 20 to 30% too narrow, by our tests."], "caution": "Some of these results are doubtful; see the notes after them.", "structure": {"cell": {"a": 13.518, "b": 3.459, "c": 9.608, "beta": 96.92}, "sites": [["Si", "4i", 0.0934, 0, 0.3086], ["As", "4i", 0.4088, 0, 0.0438], ["S", "4i", 0.0616, 0, 0.7626], ["S", "4i", 0.1726, 0, 0.1316], ["S", "4i", 0.3669, 0, 0.5594]], "relaxed_in": "r²SCAN+rVV10", "starting_structure": "a calculated one from the Alexandria database"}, "values": {"electron_frohlich_coupling": null, "electron_polaron_binding_meV": null, "electron_polaron_mass_m_e": null, "hole_frohlich_coupling": null, "hole_polaron_binding_meV": null, "hole_polaron_mass_m_e": null, "mean_longitudinal_polar_phonon_meV": null}, "ground_state": {"method": "r²SCAN+rVV10", "program": "dft", "energy_above_hull_meV_per_atom": 97, "magnetic_order": "none"}, "notes_on_the_results": {"notes": ["A vibration at Γ is imaginary, at 42i cm⁻¹, so the crystal would distort. That vibration's kinetic energy is 60% As, 26% S and 15% Si.", "ε∞ is 7.22. What follows is for the undistorted crystal, and leaves out any vibration that stays imaginary with the long wave's own field. By the others, 1/ε∞ − 1/ε₀, as a mean over directions, is 0.168. The longitudinal polar modes that screen most lie between 3 and 53 meV. One mean stands for them only roughly. Of all this, only ε∞ counts as a value.", "Electrons, at the zone-boundary point k = (0, 0, 0.5): the conductivity mass is 0.68, and α uses ⟨√m⟩² = 0.96. Summed over the polar modes, α is 6.41, and with a mean phonon of 11 meV the length √(ħ/2mω) is 19.2 Å. The polaron is bound by 78.4 meV, and its mass is 69. With the band's anisotropy, the coupling is taken to add to the polaron's mass as α = 9.80 would in a round band. By direction and band, the masses run from about 0.28 to 2.7 or more, so one mass stands for them only roughly. The polaron's binding and mass are unsure, since so strongly coupled a carrier may well trap itself and hop, which a large polaron's model doesn't describe. Another valley at a point near k = (0, 0.16, 0), 0.07 eV further from the gap, is left out. None of these numbers for the electrons counts as a value, since the crystal would distort.", "Holes, at a point near k = (0.02, 0.09, −0.49): the conductivity mass is 1.3, and α uses ⟨√m⟩² = 1.5. Summed over the polar modes, α is 9.14, and with a mean phonon of 9 meV the length √(ħ/2mω) is 16.7 Å. The polaron is bound by 108 meV, and its mass is 250. With the band's anisotropy, the coupling is taken to add to the polaron's mass as α = 11.16 would in a round band. By direction and band, the masses run from about 0.66 to 6.1 or more, so one mass stands for them only roughly. The polaron's binding and mass are unsure, since so strongly coupled a carrier may well trap itself and hop, which a large polaron's model doesn't describe. None of these numbers for the holes counts as a value, since the crystal would distort."]}, "run_times": {"this_property": ["r²SCAN+rVV10 finite-difference Γ-point phonons with their ground state (10 atoms, 80 k-points): 84 s on 16 vCPUs (AMD EPYC).", "r²SCAN DFPT permittivity and Born charges with their ground state (10 atoms, 80 k-points, further k-points of its own for the field's response): 25 s on 16 vCPUs (AMD EPYC).", "r²SCAN+rVV10 single point with band energies, 2 runs (10 atoms, 60 k-points): 10 s (bands at 393 k-points) and 11 s (bands at 105 k-points) on 16 vCPUs (AMD EPYC).", "r²SCAN+rVV10 single point with band energies, 4 runs (10 atoms, 60 k-points): from 7 s (bands at 1 k-point) to 11 s (bands at 30 k-points) on 4 vCPUs (AMD EPYC), summing to 38 s.", "Together these used 37 vCPU-minutes."]}}